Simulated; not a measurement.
{"formula": "(H3O)F", "space_group": "Pnma", "property": "relaxed structure and formation energy", "method": {"name": "r²SCAN+rVV10", "program": "dft", "known_error": "On molecular and organic crystals with hydrogen in our tests, none with a Hubbard U, it put 14 formation energies 0.1 eV per atom below their measured enthalpies, and made volumes 5% too small, on average. Its competing phases and elements may have used any of our builds. Put on one zero, their energies agreed within 0.13 meV per atom in nine of ten, but about one magnetic run in fifty ended in another state."}, "notes": ["A learned potential took the relaxation's first steps, and DFT finished it. No distortion of lower symmetry was looked for, except any that an order of spins or orbitals brings, so the crystal may be unstable against one.", "The hull is built from a list of measured and predicted phases of these elements, in the same method. Most of those were relaxed by a learned potential and then loosely by DFT, which in a few left the potential's cell as it was.", "The formation energy leaves out zero-point energy, which matters with so much hydrogen.", "The cohesive energy is relative to free atoms, and not to free molecules.", "A label such as H1 counts that element's sites, in the structure's order.", "The formation energy is relative to O₂ molecules, H₂ molecules and F₂ molecules.", "Our list of phases has no other structure of this formula, so none was compared.", "In a crystal of molecules, the gap in r²SCAN+rVV10 was typically 35 to 45% narrower than by G₀W₀ in our tests."], "caution": "Some of these results are doubtful; see the notes after them.", "structure": {"cell": {"a": 5.82, "b": 4.163, "c": 5.984}, "sites": [["O", "4c", 0.0694, 0.25, 0.167], ["H", "4c", 0.1918, 0.25, 0.0432], ["H", "8d", 0.0936, 0.0479, 0.2622], ["F", "4c", 0.3669, 0.25, 0.8768]], "relaxed_in": "r²SCAN+rVV10", "before_relaxation": {"source": "a measured one, of the deuterated compound, from the Crystallography Open Database", "space_group": "Pnma", "cell": {"a": 6.21, "b": 4.172, "c": 6.195}, "sites": [["O", "4c", 0.0887, 0.25, 0.1755], ["H", "4c", 0.193, 0.25, 0.053], ["H", "8d", 0.104, 0.046, 0.262], ["F", "4c", 0.351, 0.25, 0.8779]]}}, "values": {"formation_energy_eV_per_atom": -1.363, "energy_above_hull_meV_per_atom": 0, "cohesive_energy_eV_per_atom": 3.51, "band_gap_eV": 7.62, "gap_is_direct": true, "least_direct_gap_eV": 7.62, "density_g_per_cm3": 1.74, "volume_Å3_per_atom": 7.25, "magnetic_order": "none", "dimensions_of_bonding": 0, "is_polar": false, "nearest_neighbours_Å": {"O–H": 1.03, "H–F": 1.42}, "neighbours": {"O": "3 H at 1.03 Å", "H1": "1 O at 1.03 Å, facing 1 F at 1.42 Å (O–H···F 178°)", "H2": "1 O at 1.03 Å, facing 1 F at 1.44 Å (O–H···F 175°)", "F": "3 H (1 at 1.42 and 2 at 1.44 Å)"}, "lowest_mixture_of_other_formulas": [{"formula": "(H3O)(HF)F", "space_group": "P2_1/c", "share_of_atoms": 0.56, "formation_energy_eV_per_atom": -1.46, "structure_is_from": "the Materials Project"}, {"formula": "(H3O)F·2H2O", "space_group": "Cc", "share_of_atoms": 0.44, "formation_energy_eV_per_atom": -1.198, "structure_is_by_analogy": true}], "energy_above_that_mixture_meV_per_atom": -18}, "measured": ["Measured at an unlisted temperature: a = 6.210 Å, b = 4.172 Å and c = 6.195 Å (Zeitschrift für Naturforschung B 44, 1359, 1989; COD 7223686). That crystal had deuterium in place of hydrogen. The relaxed volume is 9.7% smaller. In the measured cell, the relaxed fractional coordinates put every atom within 0.14 Å of its measured place.", "Measured: volume 8.03 Å³/atom (diffraction)."], "notes_on_the_results": {"notes": ["Its volume ends 10% smaller and its cell's a ends 6% shorter than in the measured structure from which it began. The calculation leaves out thermal and zero-point expansion.", "The strongest bonds, judged by their lengths, form separate H₃O groups and single F atoms, and the shortest contact between those is H–F at 1.42 Å. Between atoms other than H it is O–F at 2.45 Å.", "No moments survive from a start with parallel spins.", "The band gap is direct, at Γ. The valence bands are as high at a point near k = (0.2, 0, 0), to within 0.01 eV. Here k is in the reciprocal axes of the conventional cell."]}, "run_times": {"relaxation_and_ground_state": ["r²SCAN+rVV10 single point (20 atoms, 54 k-points, spin-polarised): 10 s on 4 vCPUs (AMD EPYC).", "r²SCAN+rVV10 relaxation, 2 runs (20 atoms): 6 s (280 k-points, 2 steps) and 11 s (54 k-points, 11 steps) on 16 vCPUs (AMD EPYC).", "r²SCAN+rVV10 single point with band energies (20 atoms, 72 k-points, bands at 103 k-points): 4 s on 16 vCPUs (AMD EPYC).", "r²SCAN+rVV10 single point with band energies (20 atoms, 72 k-points, bands at 11 k-points): 9 s on 4 vCPUs (AMD EPYC).", "Together these used 6.9 vCPU-minutes."]}}